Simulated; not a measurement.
{"formula": "Ir7Si", "space_group": "Fm-3m", "property": "Mössbauer parameters", "of": {"nucleus": "193Ir"}, "method": {"name": "r²SCAN", "program": "dft", "known_error": "These runs use's own PAW data, which differ from the ground state's."}, "notes": ["Spin–orbit coupling is left out, which can move the gradients at and beside Ir. In our tests it moved some heavy elements' by next to nothing, and Bi's in Bi₂Se₃ by over half.", "Where the asymmetry is near 1, the signs and Vzz's axis say little."], "structure": {"cell": {"a": 7.65}, "sites": [["Ir", "4a", 0, 0, 0], ["Ir", "24d", 0, 0.25, 0.25], ["Si", "4b", 0.5, 0.5, 0.5]], "relaxed_in": "r²SCAN", "starting_structure": "a calculated one from the Alexandria database"}, "values": {"sites": {"Ir1": {"isomer_shift_mm_per_s": 0.24, "quadrupole_splitting_mm_per_s": 0}, "Ir2": {"isomer_shift_mm_per_s": -0.16, "quadrupole_splitting_mm_per_s": -2.09, "Vzz_1e21_V_per_m2": -12.1, "asymmetry": 0.89, "Vzz_axis": "along ⟨100⟩"}}, "mean_isomer_shift_mm_per_s": -0.1}, "ground_state": {"method": "r²SCAN", "program": "dft", "energy_above_hull_meV_per_atom": 109, "magnetic_order": "none"}, "notes_on_the_results": {"notes": ["The parameters are for atoms at rest. Velocities are for the γ ray of 73 keV. The splitting has the sign of eQVzz, for the ground level's tabulated quadrupole moment Q of +751 mb (Stone, IAEA, INDC(NDS)-0833, 2021). A site's number counts its element's sites in the structure's order.", "By Löwdin's projections in the DFT code, Ir1's d orbitals hold 7.85 electrons; Ir2's d orbitals hold 7.91 electrons, and dxy + dx²−y² − (dxz + dyz)/2 − dz² is 0.00, with z along the axis of Vzz. These counts move charge from anions to cations, so they compare only between sites with like neighbours, and to about 0.03 electron. A positive imbalance makes Vzz more positive, but uneven p orbitals, which aren't counted, often outweigh it.", "The isomer shift is against Ir metal, from the density at the nucleus by a straight line that is fitted to the measured shifts of 7 sites. So few sites make the known error itself unsure, and five of them are complex ions, which we calculated in salts of our own choice."]}, "run_times": {"this_property": ["r²SCAN single point with electric field gradients (8 atoms, 15×15×15 k-mesh): 46 s on 4 vCPUs (Intel Xeon).", "r²SCAN single point with electric field gradients on a coarser k-mesh as a check (8 atoms, 12×12×12 k-mesh): 22 s on 4 vCPUs (Intel Xeon).", "r²SCAN single point (8 atoms, 9×9×9 k-mesh): 12 s on 4 vCPUs (AMD EPYC).", "Together these used 5.3 vCPU-minutes."]}}